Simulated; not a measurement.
{"fragment": "Al(CH3CH(CH2)CH3)2(Me-amd)", "formula": "AlC12H27N2", "abbreviations": {"CH3CH(CH2)CH3": "isobutyl, C4H9", "Me-amd": "N,N'-dimethylacetamidinate, C4H9N2"}, "face": "Ni₂Al₃(10-11)", "about": "Part of a network of reactions for the thermal atomic layer deposition of Ni2Al3 on itself. The slab was cut from the crystal at rev-vdW-DF2's lattice (a = 4.023, c = 4.895 Å), and is 8.5 Å thick, with its lowest 56% of atoms held and Al outermost. In rev-vdW-DF2 it had the lowest surface energy of 27 endings of 9 low-index faces that aren't polar, each in its smallest cell, at chemical potentials midway between those of the film's equilibria with its two neighbouring solids. In rev-vdW-DF2's tests of this slab with Cl, CO and an adatom, a finer k-mesh than the energies' moved an energy of adsorption by up to 0.01 eV (0.9%), a wider cell (where the site was the same) by 0.01 eV (0.9%), and more held layers by 0.04 eV (2.9%), where the percentages are of those energies' mean size.", "method": "Plane-wave PAW DFT. rev-vdW-DF2 made the structures and vibrations, from starts that learned potentials proposed, and r²SCAN+rVV10, optB88-vdW and RPBE are single points on those structures. optB88-vdW is close kin to rev-vdW-DF2, so their agreement shows little, and RPBE has no dispersion, so it binds large fragments too weakly. A star marks what is adsorbed. Each fragment is alone in its cell on a clean face, where a film that grows is crowded and rough. Energies are electronic, with no zero-point energy unless they say so. The slab is Al96Ni48, with its lowest 80 atoms held, in a cell of 1.93 nm² by 30 Å, with a dipole correction. Its k-mesh is 2×2 shifted for structures and 3×3 for energies, which are extrapolated from a Gaussian smearing of 0.2 eV. Each energy had a search for lower electronic states. rev-vdW-DF2's also tested for a magnet, and the other methods have spin only where it found one. Free molecules and solids were relaxed in rev-vdW-DF2 too, in cells and meshes of their own, and each method has one cutoff for them and the slab. Atoms count as bonded within 1.22 times the sum of their covalent radii plus 0.1 Å, and hollows of different stacking aren't told apart. Wavenumbers are with the slab held still, so by the reduced mass the stretch of a bond to one of its atoms is too low, by up to about half where that atom is much the lighter.", "search": "The learned potential PET-MAD relaxed 112 starts, which were made by docking it at random sites. It then tried 96 changes to the lowest. Another learned potential relaxed 144 more starts. DFT relaxed 4 of the proposed structures.", "known_errors": ["Against 9 binding energies of H, O and small molecules on Ru, Rh and Ir, derived from measurements, the mean absolute error was 0.33 eV (29% of the mean size) in rev-vdW-DF2, 0.49 (43%) in r²SCAN+rVV10, 0.33 (29%) in optB88-vdW and 0.29 (25%) in RPBE. In rev-vdW-DF2, all of them were too strong. RPBE's error is mostly that of NH₃ and two alkanes, which it binds too weakly or not at all. In rev-vdW-DF2, 7 differences between them of over 0.2 eV (0.61 on average) were 25% off, and 100% had the right sign. So rev-vdW-DF2 missed our pass mark (0.2 eV and 25%, with differences under 50% off and 85% right in sign). Trends between faces are barely tested. No measured case had a halogen, a precursor or a large ligand, or was on Mo or a compound.", "In all 26 whole reactions that were checked against tabulated enthalpies (of metal halides, carbonyls and RuO₄), all four methods put the way from the gaseous precursor to the film too far uphill, by a mean 1.6 to 1.9 eV a molecule (47% to 57% of the mean size). Their spread doesn't show this error, and how it's shared among the steps is unknown.", "A random 75 early fragments were searched again, about three times as hard and from another seed. In rev-vdW-DF2 that found a state over 0.1 eV lower (3% of a mean formation energy) in 6 of them, by at most 0.8 eV. The larger ones among them had had about 50 to 65 starts on PET-MAD, where later ones have 112."], "first_starts_that_became_something_else_on_PET-MAD": {"Al(CH3CH(CH2)CH3)(Me-amd)* + CH3CH(CH2)CH3*": 13}, "adsorption_energy_eV": {"reaction": "Al(CH3CH(CH2)CH3)2(Me-amd)(g) → Al(CH3CH(CH2)CH3)2(Me-amd)*", "rev-vdW-DF2": -2.36, "r²SCAN+rVV10": -2.49, "optB88-vdW": -2.55, "RPBE": -0.3, "range": "2.25 eV, 117% of their mean size (0.19 eV without RPBE)", "signs": "agree"}, "formation_energy_eV": {"reaction": "Al(solid) + 12 CH4(g) + 2 NH3(g) → Al(CH3CH(CH2)CH3)2(Me-amd)* + 13.5 H2(g)", "rev-vdW-DF2": 6.09, "r²SCAN+rVV10": 7.15, "optB88-vdW": 5.55, "RPBE": 10.53, "range": "4.98 eV, 68% of their mean size (1.60 eV without RPBE)", "signs": "agree"}, "desorption": {"about": "Whole, by detailed balance with an ideal gas, assuming that every collision sticks with no barrier, on 15 sites a nm². It may react sooner. The adsorbate's atoms vibrate harmonically on a rigid slab, with imaginary modes and those under 50 cm⁻¹ raised to that, which understates the entropy of what is loosely bound.", "°C": [200, 300, 400], "rev-vdW-DF2_zero_point_change_on_adsorbing_eV": 0.02, "free_energy_of_adsorption_at_10_Pa_eV": {"rev-vdW-DF2": [-0.6, -0.24, 0.13], "r²SCAN+rVV10": [-0.74, -0.37, -0.01], "optB88-vdW": [-0.79, -0.43, -0.06]}, "log10_rate_constant_per_s": {"rev-vdW-DF2": [-2.7, 1.6, 4.6], "r²SCAN+rVV10": [-4.1, 0.4, 3.6], "optB88-vdW": [-4.7, -0.1, 3.2], "range": [2.0, 1.7, 1.4]}, "unbound_at_this_structure_or_too_weakly_bound_for_a_rate_in": ["RPBE"]}, "in_rev-vdW-DF2": {"bonded": "N to 1 Al (×2); C to 1 Al", "bonds_to_the_slab_Å": {"N32–Al(s)": [2.02], "C33–Al(s)": [2.05], "N38–Al(s)": [2.02]}, "own_bonds_Å": {"Al1–C2": 2.01, "C2–C5": 1.55, "C5–C7": 1.53, "C5–C11": 1.53, "Al1–C15": 2.0, "C15–C18": 1.54, "C18–C20": 1.53, "C18–C24": 1.53, "Al1–N32": 2.0, "C28–N32": 1.48, "Al1–C33": 2.48, "N32–C33": 1.56, "C33–C34": 1.53, "Al1–N38": 1.98, "C33–N38": 1.56, "N38–C39": 1.48}, "bader_charge_e": -1.71, "bader_charges_e": {"Al1": 2.31, "C2": -0.64, "C5": 0.09, "C7": 0.02, "C11": 0.03, "C15": -0.67, "C18": 0.09, "C20": 0.02, "C24": 0.02, "C28": 0.28, "N32": -1.44, "C33": -0.12, "C34": 0.01, "N38": -1.45, "C39": 0.29}, "work_function_eV": {"clean": 3.88, "with_it": 3.69}, "largest_move_of_a_slab_atom_Å": 0.42, "wavenumbers_cm-1": "26 38 40 65 71 86 86 94 103 119 152 161 180 194 214 224 236 241 247 254 267 272 283 290 304 321 330 337 353 358 371 386 401 415 426 500 511 523 593 605 624 640 670 684 752 798 801 893 895 926 928 936 943 982 983 998 1014 1029 1035 1047 1055 1071 1099 1103 1123 1143 1146 1151 1153 1175 1190 1197 1287 1300 1303 1307 1339 1344 1346 1347 1362 1365 1388 1392 1399 1418 1419 1420 1430 1431 1436 1436 1439 1440 1446 1451 1454 1456 1458 2842 2853 2865 2877 2883 2891 2895 2899 2915 2922 2927 2927 2935 2956 2958 2963 2965 2983 2984 2988 2991 2993 2993 2994 2999 3000 3013", "poses_and_their_eV_above_it_on_the_structures_mesh": [["N to 1 Al (×2); C to 1 Al", 0.0], ["N to 1 Al (×2); C to 1 Al", 0.02], ["Al to 2 Al; N to 1 Al (×2)", 0.18], ["Al to 2 Al; N to 2 Al; C to 1 Al; N to 1 Al", 0.29]], "structure_Å": "Al1 0.00 0.00 3.14; C2 -0.36 0.17 5.11; H3 -0.08 -0.82 5.52; H4 -1.44 0.26 5.35; C5 0.39 1.23 5.96; H6 -0.08 2.21 5.77; C7 1.87 1.35 5.59; H8 2.37 2.11 6.21; H9 2.02 1.63 4.54; H10 2.40 0.39 5.76; C11 0.24 0.95 7.46; H12 0.71 -0.01 7.72; H13 -0.82 0.89 7.74; H14 0.71 1.74 8.07; C15 1.70 -1.04 2.92; H16 1.83 -1.52 1.93; H17 2.52 -0.29 2.97; C18 1.95 -2.14 3.97; H19 1.92 -1.68 4.98; C20 0.88 -3.22 3.91; H21 0.87 -3.71 2.92; H22 -0.13 -2.81 4.08; H23 1.05 -4.01 4.66; C24 3.35 -2.76 3.80; H25 3.56 -3.52 4.58; H26 3.42 -3.26 2.82; H27 4.13 -1.99 3.85; C28 -2.72 -1.06 2.94; H29 -2.49 -2.14 2.95; H30 -3.73 -0.95 2.50; H31 -2.77 -0.71 3.98; N32 -1.68 -0.37 2.14; C33 -1.86 1.17 1.98; C34 -2.77 1.77 3.05; H35 -2.46 1.59 4.09; H36 -3.79 1.37 2.92; H37 -2.86 2.85 2.89; N38 -0.38 1.66 2.12; C39 -0.20 2.92 2.88; H40 0.87 3.16 2.91; H41 -0.72 3.77 2.39; H42 -0.57 2.85 3.91; Al(s) -1.67 -1.17 0.28; Al(s) -2.51 1.60 0.08; Al(s) 0.36 1.91 0.26"}, "run_times": ["a search for a fragment's poses with the learned potential PET-MAD (186 atoms): 1,607 s on 16 vCPUs (AMD EPYC).", "relaxations with a learned potential, and not DFT (186 atoms): 56 s on one shared H100.", "rev-vdW-DF2 relaxation of a slab, 5 runs (144 to 186 atoms): 128 to 1,302 s each on 16 vCPUs (AMD EPYC, Intel Xeon).", "a run of the DFT code that needed more memory, 2 runs (144 to 186 atoms): 551 to 572 s each on 16 vCPUs (Intel Xeon).", "rev-vdW-DF2 single point on a slab, with a search for lower electronic states, 2 runs (144 to 186 atoms): 309 to 515 s each on 32 vCPUs (AMD EPYC).", "r²SCAN+rVV10 single point on a slab, with a search for lower electronic states, 2 runs (144 to 186 atoms): 364 to 549 s each on 16 vCPUs (Intel Xeon).", "optB88-vdW single point on a slab, with a search for lower electronic states, 2 runs (144 to 186 atoms): 226 to 301 s each on 16 vCPUs (AMD EPYC, Intel Xeon).", "RPBE single point on a slab, with a search for lower electronic states, 2 runs (144 to 186 atoms): 135 to 268 s each on 16 vCPUs (AMD EPYC, Intel Xeon).", "rev-vdW-DF2 single point on a slab, with a search for lower electronic states (144 atoms): 91 s on 16 vCPUs (Intel Xeon).", "rev-vdW-DF2 force constants of an adsorbate by finite differences in the DFT code, 7 runs (186 atoms): 1,473 to 2,124 s each on 16 vCPUs (AMD EPYC, Intel Xeon)."]}